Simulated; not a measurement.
{"defect": "interstitial O", "place": "1.2 Å into the amorphous Al₂O₃ from interface 2, amorphous ZrO₂ over amorphous Al₂O₃", "stack": "amorphous ZrO₂ on amorphous Al₂O₃", "series": ["interstitial O in a stack of amorphous ZrO₂ on amorphous Al₂O₃, by its depth at interface 2, amorphous ZrO₂ over amorphous Al₂O₃"], "model": "The clean cell has 250 atoms and is 11.0 × 11.0 Å in the plane. It repeats 12 Å of amorphous ZrO₂ and 11 Å of amorphous Al₂O₃, with no vacuum. The periodic stack has 12 Å of amorphous ZrO₂ and 11 Å of amorphous Al₂O₃, with two abrupt interfaces and no hydrogen. Both glasses were melted and quenched together, with walls to keep their cations from mixing, on the learned potential NEP89, and then annealed on the learned potential PET-MAD, while a restraint kept the layers from polarising along the normal. This one was chosen from 8 that r²SCAN relaxed, by their energies, gaps, built-in fields and odd coordinations. It was made with Hf, of which Zr then replaced all. r²SCAN aged it by keeping whichever of 294 local disturbances lowered it, and relaxed its atoms and its period at a fixed area. The glass rearranged a little on that replacement, with atoms moving by up to 1.3 Å. It is one model of many possible local structures.", "method": "Plane-wave PAW DFT in our DFT code, with waves that fade out about a cutoff of 510 eV and end at 561, the one k-point (¼, ¼, ¼) and 0.01 eV of Gaussian smearing. The meta-GGA r²SCAN and the screened hybrid HSE06 each relaxed all the atoms, at a fixed lattice. The learned potential PET-MAD, which knows no charge, relaxed 118 starts near this site and proposed 32 forms. Rough neutral single points, and then the relaxed states' orbitals, suggested which charges could be stable with the Fermi level between about 0.0 and 5.8 eV on HSE06's scale below. No charge past ±4 was tried, nor past ±2 in a cell that differs from the clean one only by an O atom or an added H. r²SCAN relaxed the likeliest forms, and some that were built by rule, with the charge +2, +1, 0, −1 or −2. In each charge that it held, it also relaxed any new form among the lowest two that another learned potential found from those forms and 32 or more distortions. That search had two rounds, whose starts and forms are counted together, repeats included. The second had more and other distortions, and handed up to twice as many forms to r²SCAN. HSE06 relaxed the lowest of them and further starts, with the charge 0, −1 or −2. Each charge's lowest state was then solved again, in every functional, with a free spin and a search for lower electronic states. A charge counts only if it stays at the defect. Its periodic images are removed by this study's own solution of Komsa and Pasquarello's model, with a Gaussian charge and a fitted dipole between layers of calculated permittivity, lined up at the far atoms. As a check, HSE06 relaxed each state again in a cell of twice the area, without that search. A layer's band edges are calculated apart, in the same functional on a k-mesh, and lined up by the potential at its inner atoms. They are the bulk material's, and lack a thin layer's confinement, though a monolayer's are those of the lone sheet. A crystal's have r²SCAN's shift from spin–orbit coupling, which nothing else has, and a glass's lie in the tails of its bands. No energy has vibrations or temperature.", "known_errors": "Against 10 measured levels of dangling bonds at Si and SiC under SiO₂, HSE06 was 0.58 eV off on average (28% of the gap). That failed our check, as it did no better between like cases than predicting no change. On Si its +1/0 levels were on average 0.31 eV too low (28%), and its 0/−1 levels 0.13 eV too high (12%). On SiC those of a C adatom over a second-layer C, which may not be the measured centre, were 2.01 eV too high (62%). Against 46 measured levels of main-group defects in bulk crystals, placed in the middle of such stacks' channels, HSE06 gave a value for 43, and was 0.13 eV off on average (7% of the gap). That missed our marks, but beat predicting no change between like cases. Against 24 measured levels of transition metals placed likewise, HSE06 was 0.18 eV off on average (13% of the gap). That passed our check. Against 9 measured levels in insulators, which are less surely assigned, HSE06 gave a value for 7, and was 0.54 eV off on average (8% of the insulator's calculated gap), mostly too low. That missed our marks, but beat predicting no change between like cases. Against 36 measured valence offsets at insulators, HSE06 was 0.73 eV off on average (36% of their size), mostly too low. That missed our marks, but beat predicting no change between like cases. HSE06's isotropic hyperfine couplings were a median of 22% from 9 measured ones. That missed our marks, but beat predicting no change between like cases. A 4×4 k-mesh moved r²SCAN's formation energies of seven defects by up to 0.03 eV (about 1%) in a stack on Si that is 12 Å wide, and a Si vacancy's by 0.18 eV (about 5%) in one of 11 Å. The search for forms had one round unless the method says two, and it can miss a lower one, above all in a glass. After one round, a harder search put some charge over 0.1 eV lower in r²SCAN in 18 of 70 random defects, by 0.55 eV on average (19% of those formation energies) and up to 1.3. After two, a third round did so in 8 of 50 others, by 0.47 eV on average (23% of those formation energies) and up to 1.0. A state with fewer than two unpaired electrons had our DFT code's light search for lower electronic states, and its standard one lowered none of 180 such states. In 139 defects, VASP's r²SCAN levels on the same structures differed by 0.02 eV on average (0.8% of the first layer's HSE06 gap).", "notes": ["In HSE06's charge −2 the added atom has displaced one of the stack's own, which leaves O46 as the interstitial. ", "A cell of twice the area moves HSE06's energy of charge −2 by +0.28 eV, so the values aren't converged to better than that.", "In charge −2 it lies 1.5 Å into the amorphous ZrO₂ from interface 2, amorphous ZrO₂ over amorphous Al₂O₃.", "In HSE06 the valence band of amorphous Al₂O₃ reaches into the gap of amorphous ZrO₂, to 0.36 eV, so a level or a Fermi level under that lies in that band."], "conventions": "Edges, levels and orbitals count from each functional's own valence edge of amorphous ZrO₂, where that layer comes nearest to the defect. A formation energy has the Fermi level there, and exchanges atoms with O₂ molecules. Atoms keep their numbers in the clean stack. The near atoms' places count from the defect's centre, with z across the layers. Each is at its periodic image nearest that, so a bond may cross the cell's edge. An IAO charge is an atom's charge in our DFT code's intrinsic atomic orbitals. A distortion includes any shift of whole layers against each other, which so small a cell can exaggerate.", "band_edges_eV": {"HSE06": {"amorphous ZrO₂": {"valence": 0.0, "conduction": 5.06}, "amorphous Al₂O₃": {"valence": 0.36, "conduction": 5.79}}, "HISS": {"amorphous ZrO₂": {"valence": 0.0, "conduction": 5.85}, "amorphous Al₂O₃": {"valence": 0.28, "conduction": 6.78}}, "TASK": {"amorphous ZrO₂": {"valence": 0.0, "conduction": 4.67}, "amorphous Al₂O₃": {"valence": 0.45, "conduction": 6.57}}, "r²SCAN": {"amorphous ZrO₂": {"valence": 0.0, "conduction": 3.99}, "amorphous Al₂O₃": {"valence": 0.49, "conduction": 4.87}}}, "lowest held charges as the Fermi level rises through the gap of amorphous ZrO₂": {"HSE06": ["0", "−2"], "HISS": ["0", "−2"], "TASK": ["0", "−2"], "r²SCAN": ["0", "−2"]}, "charge_transition_levels": [{"charges": "0/−1", "eV": {"HSE06": 2.6, "HISS": 3.21, "TASK": 1.84, "r²SCAN": 1.66}, "against amorphous ZrO₂": {"in the gap": ["HSE06", "HISS", "TASK", "r²SCAN"]}, "in_HSE06": {"both_charges_can_be_the_lowest": false, "mass_weighted_distortion_angstrom_root_u": 8.8, "note": "The two charges differ in their bonds, so the distortion and any relaxation energy include that rebonding, which may have a barrier.", "note_on_the_distortion": "Its largest move is O237's, about 9 Å from the defect, and may be a rearrangement of the stack's own. The atoms within 5 Å of the defect give 6.0 Å√u.", "from the edges of amorphous ZrO₂, eV": {"over_valence": 2.6, "under_conduction": 2.46}, "from the edges of amorphous Al₂O₃, eV": {"over_valence": 2.25, "under_conduction": 3.19}, "eV in a cell of twice the area": 2.67}}, {"charges": "0/−2", "eV": {"HSE06": 2.16, "HISS": 2.68, "TASK": 1.45, "r²SCAN": 1.38}, "against amorphous ZrO₂": {"in the gap": ["HSE06", "HISS", "TASK", "r²SCAN"]}, "in_HSE06": {"both_charges_can_be_the_lowest": true, "mass_weighted_distortion_angstrom_root_u": 16.7, "note": "The two charges differ in their bonds, so the distortion and any relaxation energy include that rebonding, which may have a barrier.", "from the edges of amorphous ZrO₂, eV": {"over_valence": 2.16, "under_conduction": 2.9}, "from the edges of amorphous Al₂O₃, eV": {"over_valence": 1.81, "under_conduction": 3.63}, "eV in a cell of twice the area": 2.3}}, {"charges": "−1/−2", "eV": {"HSE06": 1.73, "HISS": 2.14, "TASK": 1.06, "r²SCAN": 1.09}, "against amorphous ZrO₂": {"in the gap": ["HSE06", "HISS", "TASK", "r²SCAN"]}, "in_HSE06": {"both_charges_can_be_the_lowest": false, "mass_weighted_distortion_angstrom_root_u": 13.4, "note": "The two charges differ in their bonds, so the distortion and any relaxation energy include that rebonding, which may have a barrier.", "from the edges of amorphous ZrO₂, eV": {"over_valence": 1.73, "under_conduction": 3.34}, "from the edges of amorphous Al₂O₃, eV": {"over_valence": 1.37, "under_conduction": 4.07}, "at the fixed atoms of charge −1": {"vertical_level_eV": 4.03, "relaxation_energy_eV": 2.3}, "at the fixed atoms of charge −2": {"vertical_level_eV": 0.24, "relaxation_energy_eV": 1.49}, "eV in a cell of twice the area": 1.93}}], "U = E(q+1) + E(q−1) − 2E(q), in eV, by q": {"−1": {"HSE06": -0.88, "HISS": -1.07, "TASK": -0.78, "r²SCAN": -0.57}}, "charge_states": [{"charge": "0", "formation_energy_eV": {"HSE06": 0.6, "HISS": 0.54, "r²SCAN": 0.49}, "in_HSE06": {"net_spin_moment_mu_B": 0, "atoms": [{"atom": "O251", "bonds_angstrom": {"O120": 1.432, "Al170": 1.958, "Zr38": 2.186}, "bond_angles_degrees": [99.3, 116.6, 125.4], "iao_charge": -0.42}, {"atom": "Zr38", "bonds_angstrom": {"O219": 2.018, "O214": 2.029, "O202": 2.061, "O86": 2.176, "O251": 2.186, "O189": 2.292, "O46": 2.569}, "iao_charge": 1.6, "iao_charge_in_the_clean_stack": 1.65}, {"atom": "O120", "bonds_angstrom": {"O251": 1.432, "Al136": 1.799, "Zr25": 2.186}, "bond_angles_degrees": [105.5, 105.9, 127.3], "iao_charge": -0.43, "iao_charge_in_the_clean_stack": -0.83}], "new_bonds_angstrom": {"Zr38–O251": 2.19, "O120–O251": 1.43, "Al170–O251": 1.96}, "broken_bonds_angstrom": {"Zr38–O120": 3.23}, "largest_move_of_a_host_atom_angstrom": {"within 5 Å": 0.69, "beyond": 0.13}, "included_correction_for_periodic_images_eV": 0.0, "near_atoms_angstrom": {"O251": [0.0, 0.0, 0.0], "O120": [-0.5, -1.31, -0.28], "Al170": [-1.31, 1.46, 0.02], "Zr38": [1.18, 0.56, 1.75], "O202": [0.09, 2.11, 0.95], "Al136": [-0.07, -1.65, -1.99], "O46": [-0.92, -0.81, 2.31], "O80": [0.66, -0.18, -2.56], "O204": [-2.66, 0.27, 0.32], "O233": [-1.51, 1.68, -1.74], "Zr25": [0.0, -2.51, 1.48], "Al166": [-0.28, 1.28, -2.9], "O101": [1.86, -2.58, 0.32], "O189": [3.14, -0.08, 0.76], "O86": [1.64, -1.43, 2.51], "O112": [0.9, 2.5, -2.52], "O214": [2.39, 2.18, 1.88], "O219": [0.71, 0.83, 3.7]}}, "change of HSE06's formation energy in a cell of twice the area, eV": 0.01, "higher_forms_without_the_electronic_search": {"r²SCAN": [{"eV_higher": 0.04, "net_spin_moment_mu_B": 0, "new_bonds_angstrom": {"Zr9–O237": 2.32, "Zr38–O251": 2.19, "O120–O251": 1.46, "Al170–O251": 1.95}, "broken_bonds_angstrom": {"Zr36–O237": 2.97, "Zr38–O120": 3.29, "O86–Al161": 2.53}}, {"eV_higher": 0.54, "net_spin_moment_mu_B": 0, "new_bonds_angstrom": {"Zr9–O237": 2.31, "O120–O251": 1.49, "Al136–O251": 1.85, "Al170–O251": 2.01}, "broken_bonds_angstrom": {"Zr36–O237": 3.01, "O86–Al161": 2.69}}, {"eV_higher": 0.65, "net_spin_moment_mu_B": 0, "new_bonds_angstrom": {"Zr38–O251": 2.12, "Al170–O251": 1.85, "O202–O251": 1.53}, "broken_bonds_angstrom": {"Zr38–O120": 3.01}}, {"eV_higher": 0.88, "net_spin_moment_mu_B": 0, "new_bonds_angstrom": {"Zr38–O251": 2.18, "Al144–O251": 2.05, "O202–O251": 1.51}, "broken_bonds_angstrom": {"Al144–O202": 2.36}}, {"eV_higher": 1.13, "net_spin_moment_mu_B": 0, "new_bonds_angstrom": {"O60–Al151": 2.11, "O112–O251": 1.51, "Al139–O251": 1.83, "Al166–O251": 1.81}, "broken_bonds_angstrom": {"O112–Al139": 2.64}}, {"eV_higher": 1.37, "net_spin_moment_mu_B": 0, "new_bonds_angstrom": {"Al151–O251": 1.78, "O225–O251": 1.46}, "broken_bonds_angstrom": {"Al151–O225": 2.43}}]}}, {"charge": "−1", "formation_energy_eV": {"HSE06": 3.2, "HISS": 3.75, "r²SCAN": 2.16}, "in_HSE06": {"net_spin_moment_mu_B": 1, "atoms": [{"atom": "O251", "bonds_angstrom": {"Al170": 1.901, "Zr38": 1.998}, "bond_angles_degrees": [103.3], "iao_charge": -0.66}, {"atom": "O120", "bonds_angstrom": {"Al136": 1.736, "Zr25": 2.024}, "bond_angles_degrees": [131.6], "iao_charge": -0.56, "iao_charge_in_the_clean_stack": -0.83}, {"atom": "Zr36", "bonds_angstrom": {"O47": 2.054, "O89": 2.065, "O51": 2.071, "O175": 2.106, "O184": 2.107, "O75": 2.227}, "iao_charge": 1.6, "iao_charge_in_the_clean_stack": 1.62}, {"atom": "O237", "bonds_angstrom": {"Zr29": 2.1, "Zr14": 2.231, "Zr9": 2.287}, "bond_angles_degrees": [100.2, 103.8, 137.7], "iao_charge": -0.87, "iao_charge_in_the_clean_stack": -0.89}, {"atom": "Zr38", "bonds_angstrom": {"O251": 1.998, "O214": 2.048, "O219": 2.059, "O202": 2.072, "O86": 2.167, "O189": 2.29, "O87": 2.829}, "iao_charge": 1.56, "iao_charge_in_the_clean_stack": 1.65}, {"atom": "O46", "bonds_angstrom": {"Zr18": 2.018, "Zr3": 2.067, "Zr25": 2.068}, "bond_angles_degrees": [104.0, 112.7, 142.9], "iao_charge": -0.74, "iao_charge_in_the_clean_stack": -0.79}, {"atom": "O86", "bonds_angstrom": {"Zr38": 2.167, "Zr25": 2.176, "Zr3": 2.272, "Zr37": 2.513}, "bond_angles_degrees": [89.2, 94.2, 95.4, 101.3, 106.1, 151.9], "iao_charge": -0.84, "iao_charge_in_the_clean_stack": -0.86}, {"atom": "Al161", "bonds_angstrom": {"O49": 1.808, "O236": 1.821, "O101": 1.845, "O173": 1.85, "O189": 1.88}, "iao_charge": 1.2, "iao_charge_in_the_clean_stack": 1.18}], "new_bonds_angstrom": {"Zr9–O237": 2.29, "Zr38–O87": 2.83, "Zr38–O251": 2.0, "Al170–O251": 1.9}, "broken_bonds_angstrom": {"Zr36–O237": 3.11, "Zr38–O46": 3.2, "Zr38–O120": 3.78, "O86–Al161": 2.73}, "largest_move_of_a_host_atom_angstrom": {"within 5 Å": 1.2, "beyond": 0.62}, "hirshfeld_spins": {"O120": 0.54, "O251": 0.35}, "hyperfine_couplings_MHz": [{"atom": "O251", "isotope": "O-17", "isotropic": -149.5, "principal_values": [-274.3, -87.8, -86.3]}, {"atom": "O120", "isotope": "O-17", "isotropic": -69.5, "principal_values": [-262.1, 26.0, 27.5]}, {"atom": "O227", "isotope": "O-17", "isotropic": -12.8, "principal_values": [-25.2, -6.8, -6.5]}, {"atom": "Zr38", "isotope": "Zr-91", "isotropic": -18.1, "principal_values": [-25.2, -15.3, -13.7]}], "localised_orbitals": [{"eV": 0.23, "spin": "up", "filling": 1.0, "share_on_the_near_atoms": 0.68, "largest_shares": {"O251": 0.25, "O120": 0.23, "O227": 0.14, "O202": 0.13}}, {"eV": 3.59, "spin": "down", "filling": 0.0, "share_on_the_near_atoms": 0.92, "largest_shares": {"O120": 0.47, "O251": 0.29}}], "included_correction_for_periodic_images_eV": 0.02, "near_atoms_angstrom": {"O251": [0.02, -0.04, 0.27], "Al170": [-1.25, 1.37, 0.11], "O120": [-0.81, -1.76, -0.38], "Zr38": [1.27, 0.63, 1.68], "O202": [0.12, 2.21, 0.97], "O80": [0.66, -0.2, -2.5], "Al136": [-0.1, -1.69, -1.96], "O204": [-2.7, 0.24, 0.37], "O233": [-1.47, 1.62, -1.67], "Zr25": [-0.09, -2.43, 1.39], "O46": [-1.33, -1.1, 2.39], "Al166": [-0.26, 1.25, -2.86], "O101": [1.94, -2.47, 0.38], "O86": [1.26, -1.3, 2.67], "O189": [3.23, -0.08, 0.73], "O112": [0.91, 2.5, -2.51], "O219": [0.52, 1.02, 3.56], "O214": [2.49, 2.27, 1.8], "Zr18": [-3.14, -0.22, 2.31], "Al161": [3.49, -1.88, 1.19], "Zr3": [-0.35, -0.76, 4.18], "O173": [4.38, -2.1, -0.42], "O87": [3.1, 0.79, 3.83], "O236": [4.29, -1.26, 2.7], "O49": [3.77, -3.57, 1.78], "Zr37": [2.98, -1.15, 4.49], "O184": [1.21, -1.9, 5.17], "O175": [0.0, 0.03, 6.12], "O75": [-1.51, -2.04, 5.57], "Zr36": [0.18, -1.87, 7.01], "O89": [1.76, -3.15, 7.34], "O51": [-0.7, -3.61, 7.72], "O47": [1.1, -1.01, 8.62], "Zr9": [-3.09, 0.48, 8.91], "O237": [-2.03, -1.52, 9.18], "Zr14": [-2.46, -3.68, 8.83], "Zr29": [-1.54, -1.56, 11.22]}}, "change of HSE06's formation energy in a cell of twice the area, eV": 0.08, "higher_forms_without_the_electronic_search": {"HSE06": [{"eV_higher": 0.07, "net_spin_moment_mu_B": 1, "new_bonds_angstrom": {"Zr9–O237": 2.3, "Zr38–O251": 2.02, "Al170–O251": 1.88}, "broken_bonds_angstrom": {"Zr36–O237": 3.05, "Zr38–O120": 3.6}}], "r²SCAN": [{"eV_higher": 0.04, "net_spin_moment_mu_B": 1, "new_bonds_angstrom": {"Zr38–O251": 2.03, "Al170–O251": 1.88}, "broken_bonds_angstrom": {"Zr38–O120": 3.64}}, {"eV_higher": 0.22, "net_spin_moment_mu_B": 1, "new_bonds_angstrom": {"Zr3–O202": 2.2, "Zr9–O237": 2.25, "Zr18–O202": 2.2, "Zr38–O251": 2.01, "Al144–O251": 1.96, "Al170–O251": 1.78}, "broken_bonds_angstrom": {"Zr3–O199": 3.08, "Zr7–O52": 3.09, "Zr36–O237": 3.23, "Zr38–O46": 3.65, "O86–Al161": 2.89, "Al144–O202": 4.07, "Al170–O202": 2.41}}, {"eV_higher": 2.06, "net_spin_moment_mu_B": 1, "new_bonds_angstrom": {"Zr38–O251": 2.17, "O120–O251": 1.47, "Al170–O251": 1.91}, "broken_bonds_angstrom": {"Zr38–O120": 3.15}}]}}, {"charge": "−2", "formation_energy_eV": {"HSE06": 4.92, "HISS": 5.89, "r²SCAN": 3.25}, "in_HSE06": {"net_spin_moment_mu_B": 0, "atoms": [{"atom": "O251", "bonds_angstrom": {"Al170": 1.857, "Al144": 1.895, "Zr38": 2.0}, "bond_angles_degrees": [99.2, 100.4, 140.5], "iao_charge": -0.81}, {"atom": "Zr3", "bonds_angstrom": {"O219": 2.082, "O175": 2.123, "O207": 2.168, "O86": 2.176, "O46": 2.206, "O75": 2.262, "O184": 2.338, "O202": 2.462}, "iao_charge": 1.59, "iao_charge_in_the_clean_stack": 1.58}, {"atom": "O199", "bonds_angstrom": {"Zr35": 1.951, "Zr20": 2.121, "Zr25": 2.193}, "bond_angles_degrees": [107.3, 114.5, 127.4], "iao_charge": -0.75, "iao_charge_in_the_clean_stack": -0.86}, {"atom": "Zr7", "bonds_angstrom": {"O84": 2.063, "O109": 2.07, "O249": 2.077, "O102": 2.077, "O207": 2.079, "O193": 2.235}, "iao_charge": 1.55, "iao_charge_in_the_clean_stack": 1.57}, {"atom": "O52", "bonds_angstrom": {"Zr9": 2.027, "Zr5": 2.065, "Zr16": 2.248}, "bond_angles_degrees": [104.9, 111.1, 143.9], "iao_charge": -0.78, "iao_charge_in_the_clean_stack": -0.8}, {"atom": "Zr20", "bonds_angstrom": {"O61": 2.02, "O199": 2.121, "O92": 2.161, "O75": 2.186, "O229": 2.214, "O43": 2.239, "O46": 2.59}, "iao_charge": 1.63, "iao_charge_in_the_clean_stack": 1.6}, {"atom": "O194", "bonds_angstrom": {"Zr5": 2.071, "Zr6": 2.096, "Zr14": 2.138}, "bond_angles_degrees": [93.0, 128.1, 133.1], "iao_charge": -0.79, "iao_charge_in_the_clean_stack": -0.8}, {"atom": "Zr36", "bonds_angstrom": {"O47": 2.065, "O51": 2.076, "O184": 2.083, "O89": 2.086, "O175": 2.106, "O75": 2.203}, "iao_charge": 1.6, "iao_charge_in_the_clean_stack": 1.62}], "new_bonds_angstrom": {"Zr3–O202": 2.46, "Zr9–O237": 2.25, "Zr18–O202": 2.24, "Zr20–O46": 2.59, "Zr38–O251": 2.0, "Al144–O251": 1.9, "Al170–O251": 1.86}, "broken_bonds_angstrom": {"Zr3–O199": 3.12, "Zr7–O52": 3.13, "Zr20–O194": 2.95, "Zr36–O237": 3.3, "Zr37–O86": 2.87, "Zr38–O46": 3.82, "O86–Al161": 2.97, "Al144–O202": 3.87}, "largest_move_of_a_host_atom_angstrom": {"within 5 Å": 2.07, "beyond": 0.68}, "included_correction_for_periodic_images_eV": 0.02, "near_atoms_angstrom": {"O120": [-0.15, -1.23, -0.01], "Al170": [-1.36, 1.33, 0.28], "Zr38": [1.13, 0.46, 1.59], "O251": [0.4, 1.92, 0.42], "O202": [-0.92, 0.41, 1.9], "Al136": [-0.03, -1.64, -1.7], "O80": [0.67, -0.2, -2.44], "O233": [-1.51, 1.52, -1.59], "O204": [-2.81, 0.19, 0.3], "Zr25": [-0.1, -2.64, 1.48], "Al166": [-0.31, 1.22, -2.8], "O86": [1.04, -1.37, 2.61], "O189": [3.17, -0.21, 0.7], "O101": [2.04, -2.67, 0.45], "O112": [0.84, 2.5, -2.58], "O46": [-1.74, -1.8, 2.71], "O214": [2.5, 2.04, 1.84], "Al144": [1.39, 3.4, 1.06], "O219": [0.86, 0.93, 3.63], "Zr3": [-0.42, -0.66, 4.06], "O109": [-2.75, 1.89, 2.69], "O199": [-0.61, -3.69, 3.34], "O207": [-2.44, 0.04, 4.38], "O184": [1.27, -1.91, 5.09], "O193": [-4.78, 0.56, 3.07], "O175": [0.02, 0.05, 6.01], "O75": [-1.46, -2.06, 5.49], "Zr7": [-3.62, 1.75, 4.56], "O61": [-3.55, -4.14, 2.74], "Zr20": [-2.46, -3.65, 4.37], "O84": [-2.04, 2.59, 5.58], "Zr35": [0.08, 5.49, 3.46], "O92": [-4.17, -2.34, 4.55], "O102": [-3.93, 3.71, 3.95], "Zr16": [-0.58, 1.8, 6.79], "Zr5": [-3.41, -1.09, 6.11], "Zr36": [0.23, -1.85, 6.9], "O229": [-1.43, 5.45, 4.85], "O52": [-2.3, 0.38, 7.05], "O249": [-4.84, 0.58, 5.77], "O89": [1.82, -3.15, 7.25], "O43": [-3.9, -4.98, 5.46], "O194": [-3.4, -2.92, 7.08], "O51": [-0.65, -3.54, 7.73], "O47": [1.1, -0.98, 8.55], "Zr9": [-3.06, 0.49, 8.93], "Zr6": [-4.96, -4.3, 7.25], "Zr14": [-2.43, -3.63, 8.85]}}, "change of HSE06's formation energy in a cell of twice the area, eV": 0.28, "higher_forms_without_the_electronic_search": {"r²SCAN": [{"eV_higher": 0.25, "net_spin_moment_mu_B": 0, "new_bonds_angstrom": {"Zr9–O237": 2.33, "Zr25–O251": 2.23, "Zr32–O214": 2.79, "Zr38–O87": 2.74, "Zr38–O251": 1.95, "O115–Al168": 2.13, "Al170–O251": 1.88}, "broken_bonds_angstrom": {"Zr25–O199": 2.92, "Zr36–O237": 2.92, "Zr38–O46": 3.26, "Zr38–O120": 4.23, "Al147–O183": 2.35}}, {"eV_higher": 0.35, "net_spin_moment_mu_B": 0, "new_bonds_angstrom": {"Zr25–O251": 2.22, "Zr32–O214": 2.79, "Zr38–O87": 2.71, "Zr38–O251": 1.95, "Al170–O251": 1.88}, "broken_bonds_angstrom": {"Zr25–O199": 2.95, "Zr38–O46": 3.24, "Zr38–O120": 4.24}}, {"eV_higher": 0.53, "net_spin_moment_mu_B": 0, "new_bonds_angstrom": {"Zr7–O42": 2.35, "Zr9–O237": 2.24, "Zr18–O202": 2.64, "Zr21–O102": 2.34, "Zr32–O214": 2.14, "Zr38–O251": 1.9, "Al144–O251": 1.75}, "broken_bonds_angstrom": {"Zr3–O199": 3.0, "Zr7–O52": 3.44, "Zr10–O42": 3.39, "Zr36–O237": 3.24, "Zr38–O46": 3.23, "Zr38–O214": 3.15, "O86–Al161": 2.82, "Al144–O202": 3.58}}]}}], "to_add_to_HSE06's_formation_energies_eV": {"with O from amorphous Al₂O₃ that is in equilibrium with the element Al": 5.0}, "charges_tried_and_not_held": {"r²SCAN": {"+2": "the charge or a change of bonds went elsewhere in the stack", "+1": "the charge or a change of bonds went elsewhere in the stack"}}, "agreement_of_the_functionals": {"formation_energies_of_one_sign": "3 of 3"}, "run_times": ["r²SCAN relaxation in our DFT code, 36 runs (250 to 251 atoms): 46 to 1,276 s each on 16 vCPUs (AMD EPYC, AMD EPYC 9755, Intel Xeon, Intel Xeon 6975P-C).", "search of the defect's forms with the learned potential PET-MAD, 2 runs (251 atoms): 431 to 772 s each on 16 vCPUs (Intel Xeon).", "r²SCAN single point with a search for lower states in our DFT code, 4 runs (250 to 251 atoms): 138 to 259 s each on 16 vCPUs (AMD EPYC, Intel Xeon).", "r²SCAN rough single points on the proposed forms in our DFT code, 8 runs (251 atoms): 90 to 310 s each on 16 vCPUs (AMD EPYC, Intel Xeon).", "relaxations with a learned potential, and not DFT, 6 runs (251 atoms): 11 to 17 s each on one shared H100.", "HSE06 relaxation in our DFT code, 6 runs (250 to 251 atoms): 357 to 2,216 s each on 16 vCPUs (AMD EPYC, Intel Xeon).", "HSE06 single point with a search for lower states in our DFT code, 8 runs (250 to 251 atoms): 613 to 4,422 s each on 32 vCPUs (AMD EPYC, AMD EPYC 9755, Intel Xeon).", "HISS single point with a search for lower states in our DFT code, 4 runs (250 to 251 atoms): 618 to 1,408 s each on 32 vCPUs (AMD EPYC, Intel Xeon).", "TASK single point with a search for lower states in our DFT code, 4 runs (250 to 251 atoms): 159 to 434 s each on 16 vCPUs (AMD EPYC, Intel Xeon).", "HSE06 relaxation in our DFT code, 4 runs (500 to 501 atoms): 23 to 84 s each on one H100."]}